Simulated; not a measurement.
{"formula": "CuMgScSe3", "space_group": "Cmcm", "property": "refractive index and optical absorption", "method": {"name": "r²SCAN by independent particles, moved to HSE06's gap, without excitons, local fields, phonons or spin–orbit coupling", "program": "dft", "known_error": "In our tests on 54 crystals with direct gaps over 1.2 eV, it missed the refractive index measured below the gap by 3% on average, while Abbe numbers were about a quarter too high, and absorption near the edge was often only half the measured."}, "notes": ["The onsets share the error of HSE06's gap. In our tests on 80 compounds of Cu or Ag, HSE06 missed the measured gap by 0.35 eV on average, and was usually too narrow.", "Coordinates of k are in the reciprocal axes of the conventional cell.", "The remaining notes are on the crystal's structure and ground state.", "r²SCAN puts Cu's and Ag's filled d levels too high, so such a compound's gap is typically 0.6 to 1.1 eV too narrow, and can close."], "caution": "Some of these results are doubtful; see the notes after them.", "values": {"refractive_index_at_long_wavelengths": 2.92, "electronic_permittivity": 8.55, "refractive_index_at_589_nm": 3.37, "refractive_index_at_589_nm_by_polarisation": {"along a": 3.29, "along b": 3.43, "along c": 3.38}, "birefringence_at_long_wavelengths": 0.06, "birefringence_at_589_nm": 0.139, "abbe_number": null, "onset_of_direct_absorption_at_1_per_μm_eV": 1.66, "onset_above_band_gap_eV": 0.18, "onset_of_direct_absorption_at_10_per_μm_eV": 2.65, "direct_absorption_at_589_nm_per_μm": 2.9, "efficiency_of_an_ideal_solar_cell_0.5_μm_thick_by_direct_absorption_percent": 24.6}, "structure": {"cell": {"a": 3.745, "b": 12.621, "c": 10.273}, "sites": [["Cu", "4c", 0, 0.48, 0.25], ["Mg", "4c", 0, 0.7694, 0.25], ["Sc", "4a", 0, 0, 0], ["Se", "4c", 0, 0.103, 0.25], ["Se", "8f", 0, 0.3584, 0.0719]], "relaxed_in": "r²SCAN", "starting_structure": "a calculated one from the Open Quantum Materials Database"}, "ground_state": {"method": "r²SCAN", "program": "dft", "energy_above_hull_meV_per_atom": 109, "magnetic_order": "none"}, "notes_on_the_results": {"notes": ["Every transition is moved up by 0.62 eV, which makes the least direct gap 1.55 eV, as in HSE06. The band gap in HSE06 is 1.48 eV, and without phonons nothing is absorbed between the two.", "The transition across r²SCAN's least direct gap, at the zone-boundary point k = (0, 1, 0), is weak: its Kane energy 2|p|²/m is 0.20 eV, as a mean over polarisations (0.61 along a, 0.00 along b and 0.00 along c). The first transition at that point whose mean Kane energy is 1 eV or more lies 1.38 eV higher.", "Some polarisation reaches 1 per μm at 1.57 eV, and at 1.96 eV all of them do, a spread of 0.39 eV. By axis, it is first reached at 1.57 eV along a, 1.96 eV along b and 1.84 eV along c.", "Up to 9 eV, the mean ε₂, smoothed by 0.1 eV, has peaks of 13 at 3.2 eV and 9.0 at 6.1 eV.", "Light of 589 nm lies above the direct gap, so the index there is the real part of a complex one, which we haven't tested and which can change fast with the wavelength. The mean index rises by 0.5479 from 656 to 486 nm, for an Abbe number of 4.3, which doesn't count, since the crystal absorbs at or near those wavelengths.", "Sunlight (AM1.5G) offers 29.8 mA/cm² above the band gap of 1.48 eV, of which a film 500 nm thick on a mirror, with no reflection at its front, absorbs 22.8 by direct transitions. With only the radiative loss of a perfect absorber with that gap, a film's efficiency would be 24.6%."]}, "run_times": {"this_property": ["HSE06 single point with band energies (12 atoms, 96 k-points, bands at 1 k-point): 39 s on 16 vCPUs (AMD EPYC).", "r²SCAN single point with independent-particle optics (12 atoms, 180 k-points, 90-point k-mesh for the optics, 145 bands, k·p interpolation between the k-points): 75 s on 4 vCPUs (AMD EPYC).", "r²SCAN single point with independent-particle optics (12 atoms, 180 k-points, 1 k-point for the optics, 28 empty bands): 34 s on 4 vCPUs (AMD EPYC).", "Together these used 18 vCPU-minutes."]}}